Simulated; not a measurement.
{"formula": "Si2ON2", "space_group": "Cmc2_1", "property": "a dopant's or impurity's charge states, levels and formation energy", "of": {"defect": "B on Si's site"}, "series": ["Guests on Si's site in Si2ON2 (Cmc2_1)", "B on Si's site in different crystals"], "results": {"r²SCAN": {"method": {"name": "r²SCAN supercell at one k-point, searched from several starting structures in PBEsol, corrected for its size, and set against HSE06's band edges, with the energies of the states that are stable or nearly so from a larger supercell of 160 atoms", "program": "VASP 6.6.1 for the supercells and the alignment of the band edges, and our DFT code for the host's permittivities, gap in HSE06 and competing phases, with our own scripts for the search, the relaxations and the size correction", "known_error": "As it's run here, 23 levels of single acceptors were 0.20 eV from measured ones on average, or 48% of their mean depth, and mostly too deep. It gave no value for 1 more, which may be the harder ones. The tests of the method as it's run here weren't blind: the calculation, and our rules for which values count, were refined after results on those cases had been seen, though nothing was fitted to them. With earlier builds and no larger supercell, a blind test missed our pass mark on 15 acceptors, whose depths were 0.20 eV from measured ones on average (75% of the mean depth), and mostly too large. Localised holes have come out as much as 0.8 eV too deep, which for Zn in Ga₂O₃ was 108% of the measured depth. Formation energies were checked only for 8 interstitial 3d metals in Si, and were 0.43 eV (16%) from measured ones on average, and mostly too low.", "formation_energies": "They are VASP's, all raised by 0.03 eV, which is our DFT code's difference from it on single points at a charge of −1, each with its own elements. That is because VASP's PAW files here are lighter."}, "values": {"host_band_gap_in_HSE06_eV": 6.62, "stable_charges": [0, -1], "further_charges_may_be_stable": true, "transition_levels": [{"charges": "0/-1", "rests_on": "the carrier's orbital in the distorted cell without it, which avoids self-interaction", "above_valence_band_eV": 1.69, "below_conduction_band_eV": 4.93, "kind": "hole localised at the defect"}], "formation_energy_with_fermi_level_at_valence_band_top_eV": {"0": 3.2, "-1": 4.88}, "formation_energy_with_fermi_level_in_mid_gap_eV": 1.58, "growth_for_these_energies": {"favours_the_defect": "most", "chemical_potentials_from_elements_at_0_K_eV": {"B": -1.72, "Si": -1.69}, "in_equilibrium_with": ["N₂ gas at 1000 K and 1 bar", "solid BN from the Materials Project", "solid SiO₂ from the Materials Project"]}, "unpaired_electrons": {"0": 1, "-1": 0}, "capture_of_a_carrier": {"charge_before": 0, "captures": "electron", "zero_phonon_line_eV": 4.93, "relaxation_energy_eV": 0.99, "mean_phonon_energy_meV": 103, "huang_rhys_factor": 9.6, "classical_barrier_to_nonradiative_capture_eV": 3.93, "emission_peak_if_radiative_eV": 3.94, "emission_width_at_300_K_eV": 0.76}}, "bader_charges": {"method": "Bader's partition of r²SCAN's density in our DFT code, on VASP's structures and spins, in units of e. They are usually much smaller than formal charges.", "by_the_cell's_charge": {"−1": {"guest": 2.35, "atom_that_it_replaces": 3.26, "nearest_neighbours": [{"element": "O", "count": 1, "mean_charge": -1.67, "in_the_perfect_crystal": -1.7}, {"element": "N", "count": 3, "mean_charge": -2.35, "in_the_perfect_crystal": -2.41}]}}}, "second_code": {"method": "Our DFT code repeated the stable states in r²SCAN as single points on VASP's structures and spins, with its own PAW files and its own energies of the elements. It then searched each for a lower electronic state, with the spin free and the atoms held. The structures, the band edges, any change in a larger supercell and any hydrogen-like estimate are taken from the first calculation, so those aren't checked. For a localised carrier only the closed shell at its structure was repeated, since its energy is taken from that.", "levels_above_valence_band": {"(0/−1)": {"VASP_eV": 1.69, "dft_eV": 1.69, "difference_as_percent_of_the_gap": 0.0}}, "formation_energy_from_the_elements_in_mid_gap": {"VASP_eV": 1.52, "dft_eV": 1.55, "difference_as_percent": 2.1}, "search_by_charge": {"−1": "It found no state more than 0.05 eV lower."}}}, "HSE06": {"method": {"name": "HSE06 supercell at one k-point, with the atoms relaxed from where r²SCAN left them after a search in PBEsol, and corrected for its size, with r²SCAN's changes of energy in a larger supercell of 160 atoms", "program": "Our DFT code, after the semilocal runs in VASP 6.6.1, with our own scripts for the search, the relaxations and the size correction", "known_error": "As it's run here, 22 levels of single acceptors were 0.12 eV from measured ones on average, or 29% of their mean depth. It gave no value for 2 more, which may be the harder ones. The tests of the method as it's run here weren't blind: the calculation, and our rules for which values count, were refined after results on those cases had been seen, though nothing was fitted to them. It usually binds a localised hole less deeply than the study in r²SCAN does."}, "values": {"host_band_gap_eV": 6.6, "stable_charges": [1, 0, -1], "further_charges_may_be_stable": true, "transition_levels": [{"charges": "+1/0", "above_valence_band_eV": 0.2, "below_conduction_band_eV": 6.39}, {"charges": "0/-1", "above_valence_band_eV": 1.05, "below_conduction_band_eV": 5.55}], "capture_of_a_carrier": {"charge_before": 0, "captures": "electron", "zero_phonon_line_eV": 5.55, "relaxation_energy_eV": 1.05, "mean_phonon_energy_meV": 103, "huang_rhys_factor": 10.2, "classical_barrier_to_nonradiative_capture_eV": 4.83, "emission_peak_if_radiative_eV": 4.5, "emission_width_at_300_K_eV": 0.79}}}, "DD-RSH-CAM": {"method": {"name": "DD-RSH-CAM supercell at one k-point, with the atoms relaxed from where r²SCAN left them after a search in PBEsol, and corrected for its size, with r²SCAN's changes of energy in a larger supercell of 160 atoms", "program": "Our DFT code, after the semilocal runs in VASP 6.6.1, with our own scripts for the search, the relaxations and the size correction", "known_error": "As it's run here, 20 levels of single acceptors were 0.53 eV from measured ones on average, or 122% of their mean depth, and mostly too deep. We count that as a miss. It gave no value for 4 more, which may be the harder ones. The tests of the method as it's run here weren't blind: the calculation, and our rules for which values count, were refined after results on those cases had been seen, though nothing was fitted to them. Localised holes have come out over 1 eV too deep, which for Li in MgO is over 150% of the measured depth."}, "values": {"host_band_gap_eV": 8.13, "stable_charges": [1, 0, -1], "further_charges_may_be_stable": true, "transition_levels": [{"charges": "+1/0", "above_valence_band_eV": 1.24, "below_conduction_band_eV": 6.89}, {"charges": "0/-1", "above_valence_band_eV": 2.18, "below_conduction_band_eV": 5.95}], "capture_of_a_carrier": {"charge_before": 0, "captures": "electron", "zero_phonon_line_eV": 5.95, "relaxation_energy_eV": 1.22, "mean_phonon_energy_meV": 104, "huang_rhys_factor": 11.8, "classical_barrier_to_nonradiative_capture_eV": 4.58, "emission_peak_if_radiative_eV": 4.73, "emission_width_at_300_K_eV": 0.85}}}}, "agreement": "The functionals r²SCAN, HSE06 and DD-RSH-CAM agree that this defect can turn negative (an acceptor level), but not on whether it can also turn positive (a donor level): in r²SCAN it is stable at a charge of 0 and −1; in HSE06 and DD-RSH-CAM at +1, 0 and −1. A level counts here however deep it is, and needn't dope the crystal. In r²SCAN a state at a disputed charge isn't counted, so that difference may not be real. Further charges may be stable in each. Of the levels that can be compared, (+1/0) differs most: HSE06 and DD-RSH-CAM put it 3% and 15% of the way up their gaps, and differ by 12% of the gap. These results aren't independent: the hybrids start from r²SCAN's structures and spins, or from each other's, and try no other charge, and r²SCAN takes HSE06's band edges.", "formation_energy_from_the_elements_in_mid_gap": {"about": "The guest comes from its element at 0 K, and any atom that it replaces returns to its own, so no compound limits their chemical potentials. The Fermi level is in the middle of HSE06's gap, and each method has its own lowest charge there. The elements have r²SCAN's structures and magnetic orders in each method, but for weak moments and moves worth under 0.05 eV, and any change that r²SCAN found in a larger supercell is added in each. Unless it's noted otherwise, the r²SCAN and rev-vdW-DF2 values are VASP's, shifted by our DFT code's difference from it on single points in r²SCAN. The HSE06 value comes from the same code and supercells as its levels, with no dispersion forces. The rev-vdW-DF2 value comes from single points in VASP on r²SCAN's structures and spins, at each charge within 0.5 eV of the lowest in r²SCAN. HSE06's and rev-vdW-DF2's formation energies haven't been checked against measurements.", "r²SCAN": {"program": "VASP, shifted towards our DFT code", "charge": -1, "energy_eV": 1.55}, "HSE06": {"program": "our DFT code", "charge": -1, "energy_eV": 1.44, "by_charge_with_fermi_level_at_valence_band_top_eV": {"+1": 3.49, "0": 3.69, "−1": 4.74}}, "rev-vdW-DF2": {"program": "VASP, shifted towards our DFT code", "charge": -1, "energy_eV": 1.09}, "agreement": {"on_the_sign": "they agree", "spread_eV": 0.46, "spread_as_percent_of_the_mean_size": 34}}, "explaining_quantities": {"about": "These are for the first supercell, and the charges that came out stable, except those whose energy is only an estimate. Each functional relaxes from the last one's structure, and stops once it's predicted to gain under 8 meV more (16 in r²SCAN, after its first step), so distances may be a few hundredths of an Å off its own minimum, or still the last one's. One k-point can split bonds that should be equal, by as much as 6% for a soft centre in a narrow gap, and so a splitting of that size doesn't show a real distortion. A guest's move off its site may be false too. Orbitals are Kohn–Sham ones at the supercell's one k-point, which misses the band edges, and count from that functional's own valence-band top with no correction for the cell's charge, so they aren't transition levels. The nearest atoms needn't all be bonded.", "host_band_edges_on_r²SCAN's_structure_with_the_mean_potentials_aligned": {"r²SCAN": {"valence_band_top_eV": 0.0, "conduction_band_bottom_eV": 5.63}, "HSE06": {"valence_band_top_eV": -0.72, "conduction_band_bottom_eV": 5.9}}, "host_static_permittivity_in_r²SCAN_principal_values": [5.4, 6.1, 6.5], "r²SCAN": {"moments_and_shares": "within VASP's atomic spheres", "nearest_atoms_of_the_replaced_atom_Å": {"O": [1.62], "N": [1.72, 1.72, 1.73]}, "by_charge": {"0": {"nearest_atoms_Å": {"O": [1.46], "N": [1.57, 1.58, 1.69]}, "guest_off_its_site_Å": 0.1, "largest_move_of_a_host_atom_Å": 0.19, "percent_of_the_trapped_carrier_on_the_guest": 0}, "-1": {"no_atom_moved_in_this_functional": true, "nearest_atoms_Å": {"O": [1.48], "N": [1.59, 1.6, 1.6]}, "guest_off_its_site_Å": 0.05, "largest_move_of_a_host_atom_Å": 0.2, "the_cell's_moment_μB": 0, "highest_filled_orbital": {"eV": 0.39, "percent_on_the_guest": 0}, "lowest_empty_orbital": {"eV": 6.17, "percent_on_the_guest": 0}}}}, "HSE06": {"moments_and_shares": "Hirshfeld's and Voronoi's, in our DFT code", "nearest_atoms_of_the_replaced_atom_Å": {"O": [1.62], "N": [1.72, 1.72, 1.73]}, "by_charge": {"+1": {"nearest_atoms_Å": {"O": [1.42], "N": [1.55, 1.61, 1.65]}, "guest_off_its_site_Å": 0.05, "largest_move_of_a_host_atom_Å": 0.25, "the_cell's_moment_μB": 2, "moment_on_the_guest_μB": 0.04, "highest_filled_orbital": {"eV": -0.15, "percent_on_the_guest": 0}, "lowest_empty_orbital": {"eV": 1.12, "percent_on_the_guest": 1}}, "0": {"nearest_atoms_Å": {"O": [1.46], "N": [1.57, 1.57, 1.69]}, "guest_off_its_site_Å": 0.11, "largest_move_of_a_host_atom_Å": 0.19, "the_cell's_moment_μB": 1, "moment_on_the_guest_μB": 0.01, "highest_filled_orbital": {"eV": -0.01, "percent_on_the_guest": 1}, "lowest_empty_orbital": {"eV": 1.56, "percent_on_the_guest": 1}}, "-1": {"nearest_atoms_Å": {"O": [1.48], "N": [1.59, 1.6, 1.61]}, "guest_off_its_site_Å": 0.05, "largest_move_of_a_host_atom_Å": 0.2, "the_cell's_moment_μB": 0, "highest_filled_orbital": {"eV": 0.35, "percent_on_the_guest": 1}, "lowest_empty_orbital": {"eV": 7.14, "percent_on_the_guest": 0}}}}, "DD-RSH-CAM": {"moments_and_shares": "Hirshfeld's and Voronoi's, in our DFT code", "nearest_atoms_of_the_replaced_atom_Å": {"O": [1.61], "N": [1.72, 1.72, 1.73]}, "by_charge": {"+1": {"nearest_atoms_Å": {"O": [1.42], "N": [1.55, 1.64, 1.65]}, "guest_off_its_site_Å": 0.06, "largest_move_of_a_host_atom_Å": 0.22, "the_cell's_moment_μB": 2, "moment_on_the_guest_μB": 0.04, "highest_filled_orbital": {"eV": -0.17, "percent_on_the_guest": 0}, "lowest_empty_orbital": {"eV": 3.38, "percent_on_the_guest": 2}}, "0": {"nearest_atoms_Å": {"O": [1.45], "N": [1.56, 1.57, 1.73]}, "guest_off_its_site_Å": 0.13, "largest_move_of_a_host_atom_Å": 0.17, "the_cell's_moment_μB": 1, "moment_on_the_guest_μB": 0.01, "highest_filled_orbital": {"eV": -0.03, "percent_on_the_guest": 1}, "lowest_empty_orbital": {"eV": 3.86, "percent_on_the_guest": 2}}, "-1": {"nearest_atoms_Å": {"O": [1.47], "N": [1.59, 1.61, 1.61]}, "guest_off_its_site_Å": 0.04, "largest_move_of_a_host_atom_Å": 0.19, "the_cell's_moment_μB": 0, "highest_filled_orbital": {"eV": 0.34, "percent_on_the_guest": 1}, "lowest_empty_orbital": {"eV": 8.7, "percent_on_the_guest": 0}}}}}, "structure": {"host": {"relaxed_in": "r²SCAN", "relaxed_by": "our DFT code", "cell": {"a": 8.885, "b": 5.501, "c": 4.856}, "sites": [["Si", "8b", 0.1768, 0.1507, 0], ["O", "4a", 0, 0.2111, 0.0515], ["N", "8b", 0.2182, 0.1241, 0.6551]], "starting_structure": "a measured one from the Crystallography Open Database"}, "defect_in_r²SCAN": {"supercell_vectors_Å": [[8.885, -5.501, 0.0], [-8.885, -5.501, 0.0], [0.0, -5.501, -9.712]], "the_16_nearest_atoms_from_the_guest_by_charge_Å": {"0": [["O", -1.4, 0.32, 0.27], ["N", 0.37, -0.06, -1.52], ["N", 0.44, -1.32, 0.75], ["N", 0.81, 1.27, 0.75], ["Si", 0.02, -1.54, -2.34], ["Si", 0.01, -1.54, 2.41], ["Si", 1.26, 1.16, -2.35], ["Si", 1.33, -2.62, 0.04], ["Si", -2.99, 0.09, 0.02], ["Si", 1.26, 1.17, 2.48], ["Si", 1.28, 2.85, 0.01], ["N", 0.36, -0.05, 3.23], ["O", -1.56, -1.92, -2.16], ["N", 0.92, 2.71, -1.64], ["N", 0.96, -2.8, -1.63], ["O", -1.56, -1.9, 2.65]], "-1": [["O", -1.45, 0.23, 0.21], ["N", 0.33, -0.11, -1.55], ["N", 0.39, -1.37, 0.72], ["N", 0.8, 1.19, 0.7], ["Si", -0.02, -1.58, -2.37], ["Si", -0.02, -1.59, 2.36], ["Si", 1.21, 1.11, 2.36], ["Si", 1.21, 1.1, -2.37], ["Si", 1.27, -2.66, 0.01], ["Si", 1.21, 2.71, 0.01], ["Si", -3.02, 0.02, -0.02], ["N", 0.33, -0.11, 3.19], ["N", 0.88, 2.65, -1.67], ["O", -1.6, -1.98, -2.21], ["N", 0.92, -2.85, -1.67], ["O", -1.59, -1.95, 2.63]]}}}, "notes": {"on all the methods": ["Charges from +1 to −1 were calculated, in a supercell of 80 atoms whose images lie 10.4 Å apart. There, at one mean-value k-point, away from Γ, VASP relaxed 38 defect structures with PBEsol, and then, with r²SCAN, the best at each charge that the defect held. A relaxation stops, often at its first step in the second functional, once it is predicted to gain under 4 meV more in the first or 8 meV in the second (16 after its first step), and that gain is counted. One that runs out of steps may have up to 50 meV left. The size correction (after Kumagai and Oba) uses a static permittivity of 5.4 to 6.5 by axis. Of the structures in PBEsol, 20 began from random distortions, at charges of +1, 0 and −1. Where PBEsol left other forms near the best there, the lowest few were relaxed in r²SCAN too. That stage found no clearly lower state that is counted.", "Only the nearest neighbours are listed, so longer bonds may be left out.", "Every value leaves out spin–orbit coupling, which in r²SCAN hardly changes the host's gap.", "The host was relaxed with its symmetry kept. On a coarser k-mesh that both codes took, VASP's gap with the supercell's PAW files differs from our DFT code's in HSE06 by +0.005 eV (+0.1%), and in DD-RSH-CAM by +0.015 eV (+0.2%).", "DD-RSH-CAM's share of exact exchange comes from the electronic permittivity in r²SCAN, and wasn't made self-consistent. Fitted to the screening in the random-phase approximation on r²SCAN's bands, its inverse range is 1.41 Å⁻¹.", "The search can still miss a lower structure. In 91 settled defects of a random sample, twelve further random starting structures at each charge that they held lowered the least energy at some Fermi level by over 0.1 eV in 11, in r²SCAN's first supercell. The median of those falls was 0.4 eV (17% of the gap), and the largest 1.9 eV. Counting unstable charges too, 27 of 424 states fell by over 0.1 eV. This record's values include no such further random structures.", "To scale any error here, 0.1 eV is 1.5% of this crystal's gap in HSE06. The tests and other runs of ours that the methods' notes cite mostly used earlier builds of the programs."], "on r²SCAN": ["Aligned by the mean electrostatic potential, HSE06's valence-band top lies 0.72 eV below r²SCAN's, and its conduction-band bottom 0.27 eV above r²SCAN's, whose gap is 5.63 eV with the supercell's settings. Unless it is said below, a deep level stays put while those edges move, so its depth changes by that edge's shift.", "With r²SCAN, VASP also relaxed the states that are stable or nearly so in a larger supercell, of 160 atoms whose images lie 13.2 Å apart, and corrected them likewise. That changed their energies by 0.00 eV at 0 with the hole trapped and −0.02 eV at −1. The results include those changes, while the structures and the relaxation that follows a capture are the first cell's. Any other charge takes the change of the nearest one that was repeated without a trapped carrier. Counting from the valence-band top, the first cell alone gave (0/−1) at 1.71 eV.", "At the level (0/−1) the hole is localised on a single N (one with 1 B and 2 Si neighbours). Its energy is taken from the orbital that it empties, in the distorted cell with that orbital filled, since r²SCAN would spread it out, and moves with the valence-band top from r²SCAN to HSE06. It isn't known whether the defect can turn positive, since no starting structure put a second hole into the first one's distortion.", "At a charge of −1, it has 1 O at 1.48 Å and 3 N at 1.60 Å, where Si had 1 O at 1.62 Å and 3 N at 1.72 Å. At a charge of 0 the defect has the localised hole. 72% of its orbital is on one N, with 6% on one O nearby. The N's bond to B, of 1.60 Å, lengthens by 0.08 Å, and its 2 bonds to Si, of 1.71 Å, lengthen by 0.09 Å.", "At a charge of 0 the defect can capture an electron from the conduction-band bottom, which frees 4.93 eV. The atoms then move, by 1.1 amu^½ Å in mass-weighted distance, and give 0.99 eV to phonons, so the emission peaks at 3.94 eV. Of that relaxation, 0.30 eV is the correction for the cell's size, mostly for the ions' polarisation beyond it. The motion and its forces are only those within the cell. By the forces that set off that motion, the phonons' mean energy is 103 meV, and so the Huang–Rhys factor is 9.6. That makes the band 0.75 eV wide at half its height in the cold, and 0.76 eV at 300 K. The two states' parabolas cross 3.9 eV up, which is the classical barrier to capture without light. Any error in HSE06's gap passes into these energies. Stiff modes rule the phonons' mean energy, so the Huang–Rhys factor is a lower bound. The electron is taken from its band's edge, though by this method it first traps itself in this crystal, by perhaps 0.17 eV, which would lower the zero-phonon line by as much. In our tests of an earlier version of this method in GaN, emission peaks were 0.15 to 0.9 eV too low, or 4 to 26% of its gap.", "These further numbers aren't settled. A state at a charge of +1 isn't counted, since this method can't put a further, loosely held hole on the same footing as the trapped first one. If it is counted, then by r²SCAN's own states, at +1, 0 and −1, without the trapped one, (+1/0) lies 0.47 eV above the valence-band top.", "By this method a hole also traps itself in the perfect crystal, by 0.26 eV, so no more than the rest of its depth binds it to the defect.", "N₂ and O₂ are taken as no richer than at 1000 K and 1 bar, and all else is at 0 K. With the Fermi level less than 1.73 eV below the conduction-band bottom its energy is below zero, so it would form until it had pushed the Fermi level back.", "HSE06 often makes so wide a gap too narrow, by a few tenths of an eV or, in the widest, by over 2 eV, so levels may lie further from one edge or both than is given, and one just inside the true gap may be missed. The edges' error also passes into the formation energies of charged states, and of those with a shallow or localised carrier.", "The chemical potentials rest on energies at 0 K in r²SCAN, by our DFT code, of the elements, the host and any competing phases, each relaxed within its symmetry and searched for lower magnetic states in small cells. Those phases were picked from lists of known and predicted crystals by earlier calculations and learned potentials' estimates, so one may have been missed. Unmeasured cells that seem to be only the host with a little of the guest weren't counted."], "on HSE06": ["Our DFT code then relaxed the perfect cell and four of the defect's structures in HSE06, on the same lattice. The perfect cell's atoms hardly moved. The valence-band top and the gap of 6.60 eV are HSE06's by our DFT code for the crystal's own cell, whose atoms were relaxed likewise, but on a k-mesh and with its symmetry kept. That narrowed the gap by 0.02 eV.", "At each structure's end our DFT code searched for a lower electronic state, with the net spin free. The atoms were held in that search, so it can miss a state that is lower only once they have moved. For the states that count it found none more than 0.03 eV lower.", "With r²SCAN, VASP also relaxed the states that are stable or nearly so in a larger supercell, of 160 atoms whose images lie 13.2 Å apart, and corrected them likewise. That changed their energies by 0.00 eV at 0 and −0.02 eV at −1. HSE06 wasn't run in that cell, and its energies at those charges are given the same changes. Any other charge takes the change of the nearest one that was repeated without a trapped carrier. Where its own hole is spread and not trapped, that state takes the change of the one without it.", "As the Fermi level rises through the gap, the defect's charge goes from +1 to 0, then −1. (+1/0) lies 0.20 eV above the valence-band top and 6.39 eV below the conduction-band bottom. (0/−1) lies 1.05 eV above the valence-band top and 5.55 eV below the conduction-band bottom.", "Counting from the valence-band top, the study from r²SCAN's energies, in HSE06's gap of 6.62 eV on r²SCAN's structure, has (0/−1) at 1.69 eV. That study's energy at a charge of 0 isn't plain r²SCAN's, whose self-interaction tends to spread a carrier. The trapped hole's energy is taken from its orbital, as calculated in the same structure without that carrier.", "At a charge of −1, it has 1 O at 1.48 Å and 3 N at 1.60 Å, where Si had 1 O at 1.62 Å and 3 N at 1.72 Å. At a charge of 0, with one unpaired electron and 69% of the atoms' spin on one N, it has 1 O at 1.46 Å and 3 N at 1.57 to 1.69 Å, where Si had 1 O at 1.62 Å and 3 N at 1.72 Å. At a charge of +1, with two unpaired electrons and 67% of the atoms' spin on two N, it has 1 O at 1.42 Å and 3 N at 1.55 to 1.65 Å, where Si had 1 O at 1.62 Å and 3 N at 1.72 Å.", "The defect's own relaxation in HSE06 gained 0.26 eV at +1, 0.01 eV at 0 and 0.01 eV at −1. With self-interaction taken out, the study in r²SCAN traps a hole 1.69 eV from the valence-band top, at a charge of 0. Methods can differ by half an eV or more on such a carrier, even on one structure.", "At a charge of 0 the defect can capture an electron from the conduction-band bottom, which frees 5.55 eV. The atoms then move, by 1.1 amu^½ Å in mass-weighted distance, and give 1.05 eV to phonons, so the emission peaks at 4.50 eV. Of that relaxation, 0.30 eV is the correction for the cell's size, mostly for the ions' polarisation beyond it. The motion and its forces are only those within the cell. By the forces that set off that motion, the phonons' mean energy is 103 meV, and so the Huang–Rhys factor is 10. That makes the band 0.77 eV wide at half its height in the cold, and 0.79 eV at 300 K. The two states' parabolas cross 4.8 eV up, which is the classical barrier to capture without light. Any error in HSE06's gap passes into these energies. Stiff modes rule the phonons' mean energy, so the Huang–Rhys factor is a lower bound. This hybrid's light, as it's calculated here, wasn't checked against measurement.", "No starting structure put a second hole into the first one's distortion, so a state with two may lie lower than any here, which would deepen its level or add one.", "HSE06 often makes so wide a gap too narrow, by a few tenths of an eV or, in the widest, by over 2 eV, so levels may lie further from one edge or both than is given, and one just inside the true gap may be missed.", "The search can miss holes that are trapped on separate anions, and the hybrid was given a further start for them only where its notes say so, on one choice of atoms. So a state with several holes may lie lower than any here, by some tenths of an eV or more, which would move or add levels on the valence band's side."], "on DD-RSH-CAM": ["Our DFT code then relaxed the perfect cell and four of the defect's structures in DD-RSH-CAM, on the same lattice. The perfect cell's atoms moved by up to 0.09 Å, which gained 0.27 eV, and the defect's structures were given the same moves beforehand. The valence-band top and the gap of 8.13 eV are DD-RSH-CAM's by our DFT code for the crystal's own cell, whose atoms were relaxed likewise, but on a k-mesh and with its symmetry kept. That narrowed the gap by 0.09 eV. DD-RSH-CAM's share of exact exchange falls from 100% at short range to 31% at long range, which is the inverse of the crystal's electronic permittivity, and is half way between at 0.3 Å.", "At each structure's end our DFT code searched for a lower electronic state, with the net spin free. The atoms were held in that search, so it can miss a state that is lower only once they have moved. For the states that count it found none more than 0.03 eV lower.", "With r²SCAN, VASP also relaxed the states that are stable or nearly so in a larger supercell, of 160 atoms whose images lie 13.2 Å apart, and corrected them likewise. That changed their energies by 0.00 eV at 0 and −0.02 eV at −1. DD-RSH-CAM wasn't run in that cell, and its energies at those charges are given the same changes. Any other charge takes the change of the nearest one that was repeated without a trapped carrier. Where its own hole is spread and not trapped, that state takes the change of the one without it.", "As the Fermi level rises through the gap, the defect's charge goes from +1 to 0, then −1. (+1/0) lies 1.24 eV above the valence-band top and 6.89 eV below the conduction-band bottom. (0/−1) lies 2.18 eV above the valence-band top and 5.95 eV below the conduction-band bottom.", "Counting from the valence-band top, the study from r²SCAN's energies, in HSE06's gap of 6.6 eV, has (0/−1) at 1.69 eV. That puts (0/−1) 4.93 eV below HSE06's conduction-band bottom. That study's energy at a charge of 0 isn't plain r²SCAN's, whose self-interaction tends to spread a carrier. The trapped hole's energy is taken from its orbital, as calculated in the same structure without that carrier.", "At a charge of −1, it has 1 O at 1.47 Å and 3 N at 1.60 Å, where Si had 1 O at 1.61 Å and 3 N at 1.72 Å. At a charge of 0, with one unpaired electron and 77% of the atoms' spin on one N, it has 1 O at 1.45 Å and 3 N at 1.56 to 1.73 Å, where Si had 1 O at 1.61 Å and 3 N at 1.72 Å. At a charge of +1, with two unpaired electrons and 77% of the atoms' spin on two N, it has 1 O at 1.42 Å and 3 N at 1.55 to 1.65 Å, where Si had 1 O at 1.61 Å and 3 N at 1.72 Å.", "The defect's own relaxation in DD-RSH-CAM gained 0.65 eV at +1, 0.45 eV at 0 and 0.02 eV at −1. With self-interaction taken out, the study in r²SCAN traps a hole 1.69 eV from the valence-band top, at a charge of 0. Methods can differ by half an eV or more on such a carrier, even on one structure.", "At a charge of 0 the defect can capture an electron from the conduction-band bottom, which frees 5.95 eV. The atoms then move, by 1.2 amu^½ Å in mass-weighted distance, and give 1.22 eV to phonons, so the emission peaks at 4.73 eV. Of that relaxation, 0.30 eV is the correction for the cell's size, mostly for the ions' polarisation beyond it. The motion and its forces are only those within the cell. By the forces that set off that motion, the phonons' mean energy is 104 meV, and so the Huang–Rhys factor is 12. That makes the band 0.84 eV wide at half its height in the cold, and 0.85 eV at 300 K. The two states' parabolas cross 4.6 eV up, which is the classical barrier to capture without light. Any error in DD-RSH-CAM's gap passes into these energies. Stiff modes rule the phonons' mean energy, so the Huang–Rhys factor is a lower bound. This hybrid's light, as it's calculated here, wasn't checked against measurement.", "No starting structure put a second hole into the first one's distortion, so a state with two may lie lower than any here, which would deepen its level or add one.", "In our tests on oxides of Zn, Cd or main-group metals, DD-RSH-CAM's gap was usually wider than the measured one, in nine of them by 0.7 eV on average. So this gap may be too wide, and levels may lie nearer one edge or both than is given.", "The search can miss holes that are trapped on separate anions, and the hybrid was given a further start for them only where its notes say so, on one choice of atoms. So a state with several holes may lie lower than any here, by some tenths of an eV or more, which would move or add levels on the valence band's side."]}, "run_times": ["HSE06 single point, with a search for lower states, in our DFT code (80 atoms): 199 s on 8 vCPUs (AMD EPYC).", "HSE06 relaxation, with a search for lower states, in our DFT code (80 atoms): 94 s on 8 vCPUs (AMD EPYC).", "HSE06 band edges of the host in our DFT code (10 atoms): 11 s on 16 vCPUs (AMD EPYC).", "HSE06 relaxation of the host's own cell in our DFT code (10 atoms): 100 s on 8 vCPUs (Intel Xeon).", "HSE06 band edges of the host in our DFT code (10 atoms): 27 s on 8 vCPUs (Intel Xeon).", "HSE06 relaxation, with a search for lower states, in our DFT code, 4 runs (80 atoms): 13 to 30 s each on one H200.", "DD-RSH-CAM single point, with a search for lower states, in our DFT code (80 atoms): 254 s on 8 vCPUs (AMD EPYC).", "DD-RSH-CAM relaxation, with a search for lower states, in our DFT code (80 atoms): 207 s on 8 vCPUs (AMD EPYC).", "DD-RSH-CAM band edges of the host in our DFT code (10 atoms): 16 s on 16 vCPUs (AMD EPYC).", "DD-RSH-CAM relaxation of the host's own cell in our DFT code (10 atoms): 52 s on 8 vCPUs (AMD EPYC).", "DD-RSH-CAM band edges of the host in our DFT code (10 atoms): 79 s on 8 vCPUs (Intel Xeon).", "DD-RSH-CAM relaxation, with a search for lower states, in our DFT code, 4 runs (80 atoms): 35 to 44 s each on one H200.", "HSE06 single point, with a search for lower states, in our DFT code (80 atoms): 11 s on one H200.", "DD-RSH-CAM single point, with a search for lower states, in our DFT code (80 atoms): 19 s on one H200.", "HSE06 single point of a reference in our DFT code, 2 runs (2 to 12 atoms): 11 to 20 s each on 8 vCPUs (AMD EPYC).", "r²SCAN single point, with a search for lower states, in our DFT code, 3 runs (80 atoms): 32 to 37 s each on 8 vCPUs (AMD EPYC).", "r²SCAN single point of a reference in our DFT code, 2 runs (2 to 12 atoms): 3 to 4 s each on 8 vCPUs (AMD EPYC)."]}